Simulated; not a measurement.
{"formula": "Sr2CaIn2Bi4", "space_group": "C2/m", "property": "band gap", "method": {"name": "HSE06, without phonons or spin–orbit coupling, but for the values that name the coupling", "program": "dft", "known_error": "In our tests HSE06 closed several narrow gaps, of up to 0.3 eV, and an optical one of 0.75 eV. A zero can also be false where the real crystal has a lower symmetry."}, "structure": {"cell": {"a": 16.843, "b": 4.955, "c": 7.604, "beta": 111.28}, "sites": [["Sr", "4i", 0.1281, 0, 0.5995], ["Ca", "2a", 0, 0, 0], ["In", "4i", 0.3341, 0, 0.0006], ["Bi", "4i", 0.2128, 0, 0.2328], ["Bi", "4i", 0.5087, 0, 0.2824]], "relaxed_in": "r²SCAN+rVV10", "starting_structure": "a calculated one from the Alexandria database"}, "values": {"band_gap_eV": 0.0, "band_gap_with_spin_orbit_eV": 0.0}, "ground_state": {"method": "r²SCAN+rVV10", "program": "dft", "energy_above_hull_meV_per_atom": 31, "band_gap_eV": 0.0, "band_gap_with_spin_orbit_eV": 0.0, "magnetic_order": "none"}, "notes_on_the_results": {"notes": ["When HSE06 is made self-consistent with spin–orbit coupling, there is still no gap."]}, "run_times": {"this_property": ["HSE06 single point with band energies (9 atoms, 72 k-points, bands at 8 k-points): 28 s on 16 vCPUs (AMD EPYC).", "r²SCAN+SOC single point with band energies (9 atoms, 120 k-points, with a search for the band edges over many further k-points): 31 s on 16 vCPUs (AMD EPYC).", "HSE06+SOC single point with band energies (9 atoms, 72 k-points, bands at 4 k-points): 2.9 min on 32 vCPUs (AMD EPYC).", "r²SCAN single point (9 atoms, 36 k-points): 7 s on 4 vCPUs (AMD EPYC).", "r²SCAN single point (9 atoms, 320 k-points): 10 s on 16 vCPUs (AMD EPYC).", "r²SCAN single point with band energies (9 atoms, 160 k-points, bands at 241 k-points): 17 s on 16 vCPUs (AMD EPYC).", "Together these used 1.9 vCPU-hours."]}}